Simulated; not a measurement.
{"formula": "Ba2CaAu4Ge3", "space_group": "P-4m2", "property": "Mössbauer parameters", "of": {"nucleus": "197Au"}, "method": {"name": "r²SCAN", "program": "dft", "known_error": "Those of linear gold(I) were 11 to 38% too small, and those of square-planar gold(III) up to 1.9 mm/s off, most of all where the measured one is near zero."}, "notes": ["Spin–orbit coupling is left out, which can move the gradients at and beside Au. In our tests it moved some heavy elements' by next to nothing, and Bi's in Bi₂Se₃ by over half.", "The line was fitted to shifts from −1.47 to +2.45 mm/s, so one outside that range may be further off."], "caution": "Some of these results are doubtful; see the notes after them.", "structure": {"cell": {"a": 4.644, "c": 11.267}, "sites": [["Ba", "2g", 0, 0.5, 0.2709], ["Ca", "1a", 0, 0, 0], ["Au", "1c", 0.5, 0.5, 0.5], ["Au", "1d", 0, 0, 0.5], ["Au", "2g", 0, 0.5, 0.8477], ["Ge", "1b", 0.5, 0.5, 0], ["Ge", "2g", 0, 0.5, 0.6182]], "relaxed_in": "r²SCAN", "starting_structure": "a calculated one from the Alexandria database"}, "values": {"sites": {"Au1": {"isomer_shift_mm_per_s": null, "quadrupole_splitting_mm_per_s": null}, "Au2": {"isomer_shift_mm_per_s": null, "quadrupole_splitting_mm_per_s": 0.04, "Vzz_1e21_V_per_m2": 0.42, "asymmetry": 0, "Vzz_axis": "along c"}, "Au3": {"isomer_shift_mm_per_s": null, "quadrupole_splitting_mm_per_s": 4.29, "Vzz_1e21_V_per_m2": 40.4, "asymmetry": 0.02, "Vzz_axis": "at right angles to c"}}}, "ground_state": {"method": "r²SCAN", "program": "dft", "energy_above_hull_meV_per_atom": 115, "magnetic_order": "none"}, "notes_on_the_results": {"notes": ["The parameters are for atoms at rest. Velocities are for the γ ray of 77.3 keV. The splitting has the sign of eQVzz, for the ground level's tabulated quadrupole moment Q of +547 mb (Stone, IAEA, INDC(NDS)-0833, 2021). A site's number counts its element's sites in the structure's order.", "At Au1 the isomer shift comes out as +2.81 mm/s.", "At Au1 the calculation gives a quadrupole splitting of 0.00 mm/s, from Vzz = +0.039 along c and η = 0 (a coarser mesh of k-points changes it by 0.02 mm/s), with Vzz in 10²¹ V/m². The mesh changes the quadrupole splitting by more than its size, so it isn't given as a value.", "At Au2 the isomer shift comes out as +2.52 mm/s.", "At Au2, a coarser mesh of k-points changes the quadrupole splitting by 0.01 mm/s.", "At Au3 the isomer shift comes out as +5.10 mm/s.", "By Löwdin's projections in the DFT code, Au1's d orbitals hold 9.62 electrons, and dxy + dx²−y² − (dxz + dyz)/2 − dz² is +0.02, with z along the axis of Vzz; Au2's d orbitals hold 9.61 electrons, and dxy + dx²−y² − (dxz + dyz)/2 − dz² is +0.01, with z along the axis of Vzz; Au3's d orbitals hold 9.62 electrons, and dxy + dx²−y² − (dxz + dyz)/2 − dz² is 0.00, with z along the axis of Vzz. These counts move charge from anions to cations, so they compare only between sites with like neighbours, and to about 0.03 electron. A positive imbalance makes Vzz more positive, but uneven p orbitals, which aren't counted, often outweigh it.", "The isomer shift is against a source in Pt, from the density at the nucleus by a straight line that is fitted to the measured shifts of 12 sites. It misses those by nearly a fifth of their range, so the shift isn't given as a value."]}, "run_times": {"this_property": ["r²SCAN single point with electric field gradients (10 atoms, 1,620 k-points): 3.9 min on 4 vCPUs (Intel Xeon).", "r²SCAN single point with electric field gradients on a coarser k-mesh as a check (10 atoms, 768 k-points): 2.2 min on 4 vCPUs (Intel Xeon).", "r²SCAN single point (10 atoms, 384 k-points): 66 s on 4 vCPUs (Intel Xeon).", "Together these used 29 vCPU-minutes."]}}